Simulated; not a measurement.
{"formula": "Rb3PbF7", "space_group": "Cm", "property": "refractive index and optical absorption", "method": {"name": "r²SCAN by independent particles, moved to HSE06's gap, without excitons, local fields, phonons or spin–orbit coupling", "program": "dft", "known_error": "In our tests on 54 crystals with direct gaps over 1.2 eV, it missed the refractive index measured below the gap by 3% on average, while Abbe numbers were about a quarter too high, and absorption near the edge was often only half the measured."}, "notes": ["If p, d or f levels of Pb form a band edge, spin–orbit coupling mixes them, which can brighten a weak or forbidden transition, though not one that parity forbids, and can shrink the spread between polarisations.", "The onsets rest on HSE06's gap, which is too narrow in such halides, and leave out excitons, which lower a real edge and so take back part of that error. In our tests on five, that gap lay from 1.5 eV under the measured edge of absorption to 0.3 above it.", "The remaining notes are on the crystal's structure and ground state.", "The gap of a halide in r²SCAN is typically 25 to 35% too narrow, by our tests."], "structure": {"cell": {"a": 9.235, "b": 8.693, "c": 6.968, "beta": 128.7}, "sites": [["Rb", "2a", 0, 0, 0], ["Rb", "4b", 0.0085, 0.2655, 0.5662], ["Pb", "2a", 0.5482, 0, 0.1146], ["F", "2a", 0.3752, 0, 0.2162], ["F", "2a", 0.7024, 0, 0.9857], ["F", "2a", 0.8165, 0, 0.4863], ["F", "4b", 0.1134, 0.27, 0.2582], ["F", "4b", 0.3647, 0.1511, 0.8127]], "relaxed_in": "r²SCAN", "starting_structure": "a calculated one from the Alexandria database"}, "values": {"refractive_index_at_long_wavelengths": 1.47, "electronic_permittivity": 2.16, "refractive_index_at_589_nm": 1.48, "refractive_index_at_589_nm_by_polarisation": {"at 7° from a": 1.47, "nearly perpendicular to the ab plane": 1.49, "along b": 1.49}, "birefringence_at_long_wavelengths": 0.016, "birefringence_at_589_nm": 0.019, "abbe_number": 53, "onset_of_direct_absorption_at_1_per_μm_eV": 5.37, "onset_above_band_gap_eV": 0.43, "onset_of_direct_absorption_at_10_per_μm_eV": 5.75, "direct_absorption_at_589_nm_per_μm": 0, "efficiency_of_an_ideal_solar_cell_0.5_μm_thick_by_direct_absorption_percent": 0.0}, "ground_state": {"method": "r²SCAN", "program": "dft", "energy_above_hull_meV_per_atom": 15, "magnetic_order": "none"}, "notes_on_the_results": {"notes": ["Every transition is moved up by 1.42 eV, which makes the least direct gap 5.07 eV, as in HSE06. The band gap in HSE06 is 4.95 eV, and without phonons nothing is absorbed between the two.", "The transition across r²SCAN's least direct gap, at Γ, is forbidden or nearly so: its Kane energy 2|p|²/m is under 0.01 eV. The first transition at that point whose mean Kane energy is 1 eV or more lies 2.68 eV higher.", "Direct absorption that is under 1 per μm, but can still matter in a thick piece, begins at the least direct gap of 5.07 eV.", "Some polarisation reaches 1 per μm at 5.33 eV, and at 5.84 eV all of them do, a spread of 0.51 eV. The first polarisation lies nearly perpendicular to the ab plane and the last at 15° from a, 82° apart.", "Up to 12 eV, the mean ε₂, smoothed by 0.1 eV, has peaks of 0.80 at 5.9 eV, 1.1 at 7.0 eV and 3.7 at 8.3 eV."]}, "run_times": {"this_property": ["HSE06 single point with band energies (11 atoms, 3×3×3 k-mesh, bands at 5 k-points): 16 s on 16 vCPUs (Intel Xeon).", "r²SCAN single point with independent-particle optics (11 atoms, 75 k-points, 88 bands, k·p interpolation between the k-points): 85 s on 4 vCPUs (Intel Xeon).", "r²SCAN single point with independent-particle optics (11 atoms, 75 k-points, 1 k-point for the optics, 23 empty bands): 38 s on 4 vCPUs (Intel Xeon).", "Together these used 12 vCPU-minutes."]}}